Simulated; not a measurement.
{"title": "Co-reactant's ligand exchange, on β-Si₃N₄(0001) with 6.0 NH₂ and 6.0 NH per nm²: first Zr(NMe₂)₄ binds at N–H and loses NMe₂ as HNMe₂; and in this step NH₃ replaces the grafted group's NMe₂ with NH₂, releasing HNMe₂", "sort": "co-reactant's ligand exchange", "process": "Steps of this sort occur in a co-reactant's half-cycle of atomic layer deposition. These molecules and this surface are one of many combinations that were calculated for comparison, and need not be a working process.", "equation": "N–Zr(NMe₂)₃* + NH₃ → N–Zr(NH₂)(NMe₂)₂* + HNMe₂", "notation": "A star marks what is bound to the surface. The atoms before a grafted atom count the surface's hydrogens that its ligands have taken, and it may be bonded to more. NMe₂ is dimethylamido.", "surface": "β-Si₃N₄(0001) with 6.0 NH₂ and 6.0 NH per nm², carrying the product of N–H* + Zr(NMe₂)₄ → N–Zr(NMe₂)₃* + HNMe₂. Its Zr atom is bonded to one NH and one NH₂ of the face's own", "molecules": ["Zr(NMe₂)₄, tetrakis(dimethylamido)zirconium (TDMAZ)", "NH₃, ammonia", "HNMe₂, dimethylamine"], "series": [{"series": "on several surfaces: first Zr(NMe₂)₄ binds at X–H and loses NMe₂ as HNMe₂; and in this step NH₃ replaces the grafted group's NMe₂ with NH₂, releasing HNMe₂", "what_changes": "the surface", "here": "β-Si₃N₄(0001) with 6.0 NH₂ and 6.0 NH per nm²"}, {"series": "on β-Si₃N₄(0001) with 6.0 NH₂ and 6.0 NH per nm²: first M(NMe₂)₄ binds at N–H and loses NMe₂ as HNMe₂; and in this step NH₃ replaces the grafted group's NMe₂ with NH₂, releasing HNMe₂", "what_changes": "the central atom M", "here": "Zr"}, {"series": "on β-Si₃N₄(0001) with 6.0 NH₂ and 6.0 NH per nm²: first ZrL₄ binds at N–H and loses L as HL; and in this step NH₃ replaces the grafted group's L with NH₂, releasing HL", "what_changes": "the ligand L", "here": "NMe₂"}, {"series": "on β-Si₃N₄(0001) with 6.0 NH₂ and 6.0 NH per nm²: first a precursor of Zr binds at N–H and loses NMe₂ as HNMe₂; and in this step NH₃ replaces the grafted group's NMe₂ with NH₂, releasing HNMe₂", "what_changes": "the rest of the precursor", "here": "Zr(NMe₂)₄"}, {"series": "on β-Si₃N₄(0001) with 6.0 NH₂ and 6.0 NH per nm²: first Zr(NMe₂)₄ binds at N–H and loses NMe₂ as HNMe₂; and in this step HY replaces the grafted group's NMe₂ with Y, releasing HNMe₂", "what_changes": "the molecule HY", "here": "NH₃"}, {"series": "on β-Si₃N₄(0001) with 6.0 NH₂ and 6.0 NH per nm²: first Zr(NMe₂)₄ binds at N–H and loses NMe₂ as HNMe₂; and in this step NH₃ replaces the grafted group's NMe₂ with NH₂, releasing HNMe₂, with or without a helper, whose own adsorption counts in energies from the gas", "what_changes": "the helping molecule", "here": "none"}, {"series": "on β-Si₃N₄(0001) with 6.0 NH₂ and 6.0 NH per nm²: NH₃ replaces one NMe₂ of grafted Zr(NMe₂)₄ after another", "what_changes": "the number of ligands already replaced", "here": 0}], "method": {"slab": "The slab was cut from the bulk crystal, with five atomic planes. Its lowest layers are held at the bulk's places, and their cut bonds are capped with H. Its top was annealed with the learned potential PET-MAD-S 1.6, and r²SCAN+rVV10 then chose among several forms. The cell has r²SCAN+rVV10's own lattice constants. The crystal's own narrow channels run straight through the slab, to its held back. For this record DFT relaxed all but the 60 held atoms of the slab's 186 (ZrSi₄₅C₆H₆₂N₇₂), in a periodic cell of 13.16 by 13.16 Å at 120° (1.50 nm²) that is 27.5 Å high.", "dft": "Plane-wave PAW DFT in our DFT code, with a cutoff of 510 eV (around which the plane waves fade out), the Γ point alone, Gaussian smearing of 0.01 eV and a dipole correction. Each gas is one molecule in a box, at the same cutoff. Structures were converged on r²SCAN+rVV10's own forces, to 0.03 eV/Å unless a doubt says otherwise, by our optimiser, in which a learned potential only chooses the next point. Each energy is then a single point with a search for lower electronic states, magnetic ones included. The values in HSE06-D3(BJ), rev-vdW-DF2, RPBE and ωB97M-V are such single points on r²SCAN+rVV10's structures, and not those methods' own minima or saddles. RPBE has no dispersion term, so can put a state that dispersion binds, as it does a large adsorbed molecule, far too high.", "search": "Paths were searched with the potential PET-MAD (PET-MAD-S 1.6, learned from r²SCAN without spin), with D3(BJ) added. From 10 choices of reacting atoms it relaxed 224 poses with the bonds half made, tried to climb from 32 of them to saddles, and drove the bonds from 20 other starts, and found 44 paths, repeats included. The choices were of these sorts: at the grafted Zr, with the molecule's hydrogen going straight to the NMe₂; at the grafted Zr, with the molecule's proton passed on by an NH₂ bonded to one Si; at the grafted Zr, with the molecule's proton passed on by an NH bonded to two Si; at the grafted Zr, with the molecule's proton passed on by an NH₂ bonded to one Si and one Zr; at the grafted Zr, with the molecule's proton passed on by an NH bonded to one Si and one Zr. A second learned potential made 158 further searches for saddles and relaxed 200 poses of the adsorbed gas. 10 of the lowest paths were then tried in DFT. The record gives one that runs downhill from the gas if there is one, and otherwise the lowest, preferring those without side reactions. Each saddle has a negative curvature in DFT, and was followed down on both sides. A lower path, or another reaction altogether, may exist. Any barrier between the gas and the path's start wasn't searched for in DFT.", "clusters": "A value “on a cluster” is the slab's in ωB97M-V, plus the named method's less ωB97M-V's on C3H22N6SiZr, which is cut from each structure around the reacting atoms, with H on its 7 cut bonds. A gas is its own cluster. Those runs are our DFT code's, all-electron and scalar-relativistic, with the functionals in x2c-TZVPPall with added diffuse functions, and with no counterpoise correction. CCSD(T) is on restricted Hartree–Fock orbitals, with a frozen core and frozen natural orbitals, in x2c-TZVPPall, and MP2 adds the step to x2c-QZVPPall with diffuse functions, without extrapolating. Whatever the cluster leaves out, such as most of a molecule's binding by dispersion, stays the hybrid's. As a test of the cut, the change from r²SCAN+rVV10 to ωB97M-V in the barrier differs by 0.00 eV between cluster and slab, or 0% of that value.", "zero_point_terms": "They are harmonic, from the vibrations of 12 atoms at and around the reacting bonds, with all the others held. Each is for r²SCAN+rVV10's own states, and needn't suit a method whose value is between others. None is given for a value whose free molecule isn't wholly among those atoms.", "warnings": "The optimiser's points go through the program's interface for dynamics, which can warn of a trajectory's energy whenever the search jumps to an unrelated structure. A real change of electronic state at a given structure shows against its single point, and is then listed as a doubt."}, "known_errors": ["This sort of step missed our check against measurements. Against 4 measured apparent activation energies, of silanes with silica's OH and of water with Al–CH₃, with zero-point terms added, r²SCAN+rVV10 was off by 0.27 eV on average (31% of their mean size), and too low in 2. On the same structures the error was 0.26 eV (30%) in HSE06-D3(BJ), 0.28 eV (33%) in rev-vdW-DF2, 0.48 eV (56%) in RPBE. Of 5 differences over 0.3 eV between those cases, r²SCAN+rVV10 had the right sign in 3, and was off by 0.45 eV (55%) on average. One reference was measured in supercritical CO₂, and one is our slope through two measured rates. No barrier of a metal precursor, or on a nitride, was checked. As a rough test of energies, one molecule's ligand exchanges in r²SCAN+rVV10 released this share of a whole cycle's measured heat, which includes the film's condensation: 72% for Al₂O₃.", "In 97 random steps of this kind, searched with one potential, a second search with twice the tries found a path more than 0.1 eV lower, or one with no barrier, in 16, where barriers averaged 0.9 eV. Three slower ones hadn't ended, and neither search can find a mechanism that wasn't among its routes.", "On our structures, mostly of non-metals, VASP's single points repeated 133 of r²SCAN+rVV10's barriers to 0.008 eV on average (1% of their mean size), and 159 reaction energies to 0.012 eV (1%). A finer k-mesh moved such values by under 0.01 eV on average (under 1%), and by 0.17 eV at most.", "Energies are electronic ones, extrapolated to no smearing, with no zero-point, thermal or entropy terms and no spin–orbit coupling. They hold for this slab and coverage, and the slab's size wasn't varied for this case."], "reacting_bonds": {"site_and_mechanism": "at the grafted Zr, with the molecule's hydrogen going straight to the NMe₂", "bonds_to_form": ["H188–N161", "Zr159–N187"], "bonds_to_break": ["N187–H188"], "bonds_free_to_break_or_stay": ["Zr159–N161"]}, "outcome": "One saddle was found on the path.", "values": [{"quantity": "barrier", "definition": "The energy of the saddle less that of the path's start.", "eV": {"r²SCAN+rVV10": 0.87, "CCSD(T) on a cluster": 0.98, "HSE06-D3(BJ)": 0.88, "rev-vdW-DF2": 0.83, "RPBE": 0.75, "ωB97M-V": 0.98}, "agreement": "The slab's 4 methods with dispersion span 0.15 eV, or 17% of r²SCAN+rVV10's value.", "zero_point_term_to_add_eV": {"r²SCAN+rVV10": -0.15}}, {"quantity": "saddle's energy from the gas", "definition": "The energy of the saddle less that of the reactants apart. It's negative where the saddle lies below the gas's level.", "eV": {"r²SCAN+rVV10": 0.17, "CCSD(T) on a cluster": 0.35, "HSE06-D3(BJ)": 0.17, "rev-vdW-DF2": 0.2, "RPBE": 0.42, "ωB97M-V": 0.33}, "agreement": "The slab's 4 methods with dispersion agree on the sign, and span 0.16 eV, or 94% of r²SCAN+rVV10's value. RPBE, without dispersion, has the same sign as r²SCAN+rVV10.", "zero_point_term_to_add_eV": {"r²SCAN+rVV10": -0.04}}, {"quantity": "reverse barrier", "definition": "The energy of the saddle less that of the path's end.", "eV": {"r²SCAN+rVV10": 0.26, "CCSD(T) on a cluster": 0.38, "HSE06-D3(BJ)": 0.28, "rev-vdW-DF2": 0.24, "RPBE": 0.28, "ωB97M-V": 0.39}, "agreement": "The slab's 4 methods with dispersion span 0.15 eV, or 58% of r²SCAN+rVV10's value.", "zero_point_term_to_add_eV": {"r²SCAN+rVV10": -0.11}}, {"quantity": "adsorption energy", "definition": "The energy of the path's start less that of the reactants apart. It's negative where the gas binds. The value includes a change of the surface's own, in which N133–Zr159 parted. Only places near the reacting sites were searched.", "eV": {"r²SCAN+rVV10": -0.7, "CCSD(T) on a cluster": -0.63, "HSE06-D3(BJ)": -0.7, "rev-vdW-DF2": -0.63, "RPBE": -0.32, "ωB97M-V": -0.65}, "agreement": "The slab's 4 methods with dispersion agree on the sign, and span 0.07 eV, or 10% of r²SCAN+rVV10's value. RPBE, without dispersion, has the same sign as r²SCAN+rVV10.", "zero_point_term_to_add_eV": {"r²SCAN+rVV10": 0.11}}, {"quantity": "reaction energy", "definition": "The energy of the products apart less that of the reactants apart. It's negative where the step releases energy. The surface after was relaxed from this path's end, and may not be in its lowest form.", "eV": {"r²SCAN+rVV10": 0.13, "CCSD(T) on a cluster": 0.23, "HSE06-D3(BJ)": 0.05, "rev-vdW-DF2": 0.08, "RPBE": -0.49, "ωB97M-V": 0.15}, "agreement": "The slab's 4 methods with dispersion agree on the sign, and span 0.10 eV, or 77% of r²SCAN+rVV10's value. RPBE, without dispersion, has the opposite sign to r²SCAN+rVV10."}, {"quantity": "reaction energy to the lowest product found", "definition": "The same equation's energy, to the lowest product of a separate search over sites and conformers, which a learned potential proposed and DFT relaxed. No path to that product was calculated. This case's series take this value. Its route or site, before it relaxed: at the grafted Zr, with the molecule's hydrogen going straight to the NMe₂. In it Zr159 is bonded to N170, N161, N187, N151 and N133; N187 is bonded to H189, H190 and Zr159. It's the lower of the two in r²SCAN+rVV10, but in RPBE the product of the plain reaction energy lies lower.", "eV": {"r²SCAN+rVV10": -0.03, "HSE06-D3(BJ)": -0.03, "rev-vdW-DF2": -0.03, "RPBE": -0.38, "ωB97M-V": -0.02}, "agreement": "The slab's 4 methods with dispersion agree on the sign, and span 0.01 eV."}, {"quantity": "reaction energy before anything leaves", "definition": "The energy of the path's end less that of the reactants apart.", "eV": {"r²SCAN+rVV10": -0.09, "CCSD(T) on a cluster": -0.03, "HSE06-D3(BJ)": -0.11, "rev-vdW-DF2": -0.04, "RPBE": 0.15, "ωB97M-V": -0.06}, "agreement": "The slab's 4 methods with dispersion agree on the sign, and span 0.07 eV. RPBE, without dispersion, has the opposite sign to r²SCAN+rVV10.", "zero_point_term_to_add_eV": {"r²SCAN+rVV10": 0.07}}, {"quantity": "desorption energy of what leaves", "definition": "The energy of the products apart less that of the path's end. It includes the surface's relaxation afterwards, and no barrier to it was searched for.", "eV": {"r²SCAN+rVV10": 0.22, "CCSD(T) on a cluster": 0.25, "HSE06-D3(BJ)": 0.16, "rev-vdW-DF2": 0.12, "RPBE": -0.64, "ωB97M-V": 0.21}, "agreement": "The slab's 4 methods with dispersion agree on the sign, and span 0.10 eV, or 45% of r²SCAN+rVV10's value. RPBE, without dispersion, has the opposite sign to r²SCAN+rVV10."}], "rate_constants": {"about": "log₁₀ of rates in s⁻¹ over one saddle at one site, by harmonic transition-state theory. Each takes its method's energies, and r²SCAN+rVV10's quantum vibrations of the atoms that the zero-point terms cover, with those under 50 cm⁻¹ raised to that. The spread is that of the methods with dispersion. It isn't the whole error, since tunnelling, other paths, anharmonic motion and the other atoms' entropy are left out. None is given where a barrier is too low for the theory, or from a molecule that the method binds by under 3kT. They haven't been checked against measurements, and aren't rates of growth or etching.", "tables": [{"of": "From the gas over the saddle. It's for a free site and an ideal gas at 1 Torr, and holds while adsorbed molecules mostly desorb again. None is given where they would mostly fill the site.", "rates": [{"celsius": 100, "log10_per_second": {"r²SCAN+rVV10": 0.4, "CCSD(T) on a cluster": -2.0, "HSE06-D3(BJ)": 0.4, "rev-vdW-DF2": 0.0, "RPBE": -3.0, "ωB97M-V": -1.7}, "spread_in_decades": 2.4}, {"celsius": 200, "log10_per_second": {"r²SCAN+rVV10": 0.7, "CCSD(T) on a cluster": -1.2, "HSE06-D3(BJ)": 0.8, "rev-vdW-DF2": 0.5, "RPBE": -1.9, "ωB97M-V": -0.9}, "spread_in_decades": 2.0}, {"celsius": 300, "log10_per_second": {"r²SCAN+rVV10": 1.0, "CCSD(T) on a cluster": -0.6, "HSE06-D3(BJ)": 1.0, "rev-vdW-DF2": 0.8, "RPBE": -1.2, "ωB97M-V": -0.3}, "spread_in_decades": 1.6}, {"celsius": 400, "log10_per_second": {"r²SCAN+rVV10": 1.2, "CCSD(T) on a cluster": -0.1, "HSE06-D3(BJ)": 1.2, "rev-vdW-DF2": 1.0, "RPBE": -0.6, "ωB97M-V": 0.1}, "spread_in_decades": 1.3}]}, {"of": "From the path's start over the saddle. The molecule can desorb instead, so this doesn't rank gases by how readily they react.", "rates": [{"celsius": 100, "log10_per_second": {"r²SCAN+rVV10": 2.9, "CCSD(T) on a cluster": 1.4, "HSE06-D3(BJ)": 2.8, "rev-vdW-DF2": 3.4, "RPBE": 4.6, "ωB97M-V": 1.4}, "spread_in_decades": 2.0}, {"celsius": 200, "log10_per_second": {"r²SCAN+rVV10": 5.0, "CCSD(T) on a cluster": 3.8, "HSE06-D3(BJ)": 4.9, "rev-vdW-DF2": 5.4, "RPBE": 6.3, "ωB97M-V": 3.9}, "spread_in_decades": 1.6}, {"celsius": 300, "log10_per_second": {"r²SCAN+rVV10": 6.3, "CCSD(T) on a cluster": 5.4, "HSE06-D3(BJ)": 6.3, "rev-vdW-DF2": 6.7, "RPBE": 7.5, "ωB97M-V": 5.4}, "spread_in_decades": 1.3}, {"celsius": 400, "log10_per_second": {"r²SCAN+rVV10": 7.3, "CCSD(T) on a cluster": 6.5, "HSE06-D3(BJ)": 7.3, "rev-vdW-DF2": 7.6, "RPBE": 8.3, "ωB97M-V": 6.5}, "spread_in_decades": 1.1}]}, {"of": "Backwards from the path's end over the saddle. The molecule can desorb instead, so this doesn't rank gases by how readily they react.", "rates": [{"celsius": 100, "log10_per_second": {"r²SCAN+rVV10": 10.3, "CCSD(T) on a cluster": 8.7, "HSE06-D3(BJ)": 10.0, "rev-vdW-DF2": 10.6, "RPBE": null, "ωB97M-V": 8.6}, "spread_in_decades": 2.0}, {"celsius": 200, "log10_per_second": {"r²SCAN+rVV10": 10.8, "CCSD(T) on a cluster": 9.5, "HSE06-D3(BJ)": 10.6, "rev-vdW-DF2": 11.0, "RPBE": null, "ωB97M-V": 9.4}, "spread_in_decades": 1.6}, {"celsius": 300, "log10_per_second": {"r²SCAN+rVV10": 11.1, "CCSD(T) on a cluster": 10.0, "HSE06-D3(BJ)": 10.9, "rev-vdW-DF2": null, "RPBE": null, "ωB97M-V": 9.9}}, {"celsius": 400, "log10_per_second": {"r²SCAN+rVV10": 11.3, "CCSD(T) on a cluster": 10.4, "HSE06-D3(BJ)": null, "rev-vdW-DF2": null, "RPBE": null, "ωB97M-V": 10.3}}]}]}, "notes": ["The first path began above the adsorbed complex, and had its top at +0.25 eV from the reactants apart in r²SCAN+rVV10. So the potential also drove the step's bonds from that complex, and DFT tried the lowest of those paths. This record gives the second path. The first's last energy is +0.22 eV."], "states": {"about": "All of these are r²SCAN+rVV10's, unless a key names another method. An atom's number is its place in the cell, and a bonded neighbour is any atom within about 1.3 times the sum of the covalent radii, which at a saddle can be a mere contact. Energies count from the surface before the step, with any arriving gas far away. An imaginary wavenumber is from DFT's curvature along a direction that the optimiser's model gave, so its size is a lower limit. Stiff vibrations are the harmonic ones above 1300 cm⁻¹, of the atoms around the reacting bonds alone. A slab's gap and edges are those of the whole thin slab at its k-points, surface states and underside included, so they aren't the material's own. Where a molecule has no bound empty level, its LUMO is a state of its box. The dipole is the whole cell's, and is positive where its positive end is on top.", "in_order": [{"state": "the surface before the step", "is": "a minimum", "lengths_Å": {"Zr159–N161": 2.08}, "bonded_neighbours_Å": {"Zr159": "N161 2.08, N170 2.08, N179 2.14, N151 2.14, N133 2.64", "N161": "C160 1.44, C162 1.45, Zr159 2.08"}, "bader_charges_e": {"Zr159": 2.43, "N161": -1.24}, "gap_eV": {"r²SCAN+rVV10": 3.28, "HSE06-D3(BJ)": 3.82}, "band_edges_from_the_vacuum_eV": {"r²SCAN+rVV10": {"highest_filled": -4.27, "lowest_empty": -0.99}, "HSE06-D3(BJ)": {"highest_filled": -4.85, "lowest_empty": -1.03}}, "dipole_e_Å": 0.25}, {"state": "the arriving gas", "is": "a molecule of NH₃", "lengths_Å": {"N187–H188": 1.01}, "stiff_vibrations_per_cm": [1669, 1671, 3472, 3592, 3593], "bonded_neighbours_Å": {"N187": "H189 1.01, H188 1.01, H190 1.01", "H188": "N187 1.01"}, "bader_charges_e": {"N187": -1.05, "H188": 0.35}, "homo_lumo_gap_eV": {"r²SCAN+rVV10": 6.23, "HSE06-D3(BJ)": 6.76}}, {"state": "the path's start", "is": "a minimum", "energy_eV": -0.7, "lengths_Å": {"H188–N161": 3.04, "Zr159–N187": 2.51, "N187–H188": 1.02, "Zr159–N161": 2.09}, "stiff_vibrations_per_cm": [1657, 1684, 3330, 3398, 3531], "bonded_neighbours_Å": {"Zr159": "N170 2.07, N161 2.09, N151 2.11, N179 2.11, N187 2.51", "N161": "C160 1.44, C162 1.45, Zr159 2.09", "N187": "H188 1.02, H190 1.02, H189 1.02, Zr159 2.51", "H188": "N187 1.02"}, "bader_charges_e": {"Zr159": 2.44, "N161": -1.24, "N187": -1.16, "H188": 0.37, "sum over the atoms from the gas": 0.01}, "gap_eV": {"r²SCAN+rVV10": 3.54, "HSE06-D3(BJ)": 4.06}, "dipole_e_Å": 0.52, "other_bonds_since_the_reactants": "N133–Zr159 parted"}, {"state": "the saddle", "is": "a saddle", "energy_eV": 0.17, "lengths_Å": {"H188–N161": 1.3, "Zr159–N187": 2.3, "N187–H188": 1.29, "Zr159–N161": 2.35}, "angles_deg": {"N187–H188–N161": 148, "Zr159–N161–H188": 72, "H188–N187–Zr159": 74, "N161–Zr159–N187": 65}, "imaginary_wavenumber_per_cm": 1147, "stiff_vibrations_per_cm": [1498, 1652, 1701, 3442, 3560], "bonded_neighbours_Å": {"Zr159": "N170 2.05, N151 2.07, N179 2.08, N187 2.30, N161 2.35, H188 2.30, C178 2.87", "N161": "H188 1.30, C160 1.45, C162 1.45, Zr159 2.35", "N187": "H190 1.01, H189 1.02, H188 1.29, Zr159 2.30", "H188": "N187 1.29, N161 1.30, Zr159 2.30"}, "bader_charges_e": {"Zr159": 2.44, "N161": -1.22, "N187": -1.32, "H188": 0.49}, "gap_eV": {"r²SCAN+rVV10": 3.58, "HSE06-D3(BJ)": 4.14}, "dipole_e_Å": 0.66, "other_bonds_since_the_reactants": "N133–Zr159 parted"}, {"state": "the path's end", "is": "a minimum", "energy_eV": -0.09, "lengths_Å": {"H188–N161": 1.03, "Zr159–N187": 2.16, "N187–H188": 1.89, "Zr159–N161": 2.54}, "stiff_vibrations_per_cm": [1543, 1576, 3103, 3457, 3557], "bonded_neighbours_Å": {"Zr159": "N170 2.06, N151 2.07, N179 2.11, N187 2.16, N161 2.54, C178 2.87", "N161": "H188 1.03, C160 1.46, C162 1.46, Zr159 2.54", "N187": "H190 1.01, H189 1.02, Zr159 2.16", "H188": "N161 1.03"}, "bader_charges_e": {"Zr159": 2.44, "N161": -1.15, "N187": -1.37, "H188": 0.44}, "gap_eV": {"r²SCAN+rVV10": 3.53, "HSE06-D3(BJ)": 4.01}, "dipole_e_Å": 0.85, "other_bonds_since_the_reactants": "N133–Zr159 parted"}, {"state": "the surface after the step", "is": "a minimum", "lengths_Å": {"Zr159–N187": 2.07}, "stiff_vibrations_per_cm": [1522, 3491, 3586], "bonded_neighbours_Å": {"Zr159": "N170 2.04, N179 2.06, N187 2.07, N151 2.07", "N187": "H190 1.01, H189 1.01, Zr159 2.07"}, "bader_charges_e": {"Zr159": 2.41, "N187": -1.35}, "gap_eV": {"r²SCAN+rVV10": 3.6, "HSE06-D3(BJ)": 4.1}, "band_edges_from_the_vacuum_eV": {"r²SCAN+rVV10": {"highest_filled": -4.3, "lowest_empty": -0.7}, "HSE06-D3(BJ)": {"highest_filled": -4.9, "lowest_empty": -0.8}}, "dipole_e_Å": 0.71, "other_bonds_since_the_reactants": "N133–Zr159 parted"}, {"state": "the leaving gas", "is": "a molecule of C₂H₇N", "lengths_Å": {"H188–N161": 1.01}, "stiff_vibrations_per_cm": [1477, 3517], "bonded_neighbours_Å": {"N161": "H188 1.01, C162 1.45, C160 1.45", "H188": "N161 1.01"}, "bader_charges_e": {"N161": -1.03, "H188": 0.34}, "homo_lumo_gap_eV": {"r²SCAN+rVV10": 5.15, "HSE06-D3(BJ)": 5.6}}]}, "structures": {"about": "Positions in Å of the reacting groups and the atoms that hold them, with the vacuum along +z. The slab is periodic in its plane, so two bonded atoms may be printed a cell apart. The minima and saddles are r²SCAN+rVV10's.", "the path's start": "N151 0.17 5.12 14.47; Zr159 0.32 4.62 16.51; C160 0.10 1.42 17.02; N161 0.44 2.75 17.44; C162 0.66 2.79 18.88; H163 0.88 0.69 17.30; H164 -0.84 1.07 17.48; H165 0.00 1.37 15.94; H166 -0.24 2.47 19.43; H167 0.91 3.80 19.21; H168 1.48 2.13 19.18; N170 -0.58 6.04 17.73; C178 2.63 6.55 16.98; N179 2.30 5.14 17.02; N187 -2.02 3.82 16.07; H188 -2.43 3.65 16.98; H189 -2.05 2.93 15.57; H190 -2.67 4.42 15.56", "the saddle": "N151 0.19 5.20 14.48; Zr159 0.19 4.72 16.50; C160 0.48 1.37 17.37; N161 0.10 2.72 17.73; C162 0.23 2.95 19.16; H163 1.55 1.18 17.49; H164 -0.05 0.63 17.98; H165 0.23 1.18 16.32; H166 -0.34 2.20 19.73; H167 -0.17 3.93 19.43; H168 1.27 2.90 19.51; N170 -0.69 6.17 17.65; C178 2.59 6.20 17.03; N179 2.18 4.80 17.10; N187 -1.81 3.59 16.39; H188 -1.09 2.95 17.24; H189 -2.12 3.04 15.59; H190 -2.63 4.06 16.76", "the path's end": "N151 0.20 5.22 14.48; Zr159 0.12 4.65 16.47; C160 0.64 1.19 17.52; N161 0.17 2.53 17.86; C162 0.34 2.83 19.28; H163 1.73 1.12 17.61; H164 0.20 0.43 18.18; H165 0.37 0.95 16.49; H166 -0.11 2.06 19.92; H167 -0.14 3.79 19.50; H168 1.39 2.91 19.54; N170 -0.71 6.12 17.65; C178 2.53 6.10 17.02; N179 2.14 4.69 17.10; N187 -1.77 3.61 16.32; H188 -0.83 2.59 17.60; H189 -2.07 3.02 15.55; H190 -2.59 4.11 16.64"}, "run_times": ["search for the lowest product with the learned potential PET-MAD and D3(BJ), 2 runs (190 to 196 atoms): 491 to 813 s each on 16 vCPUs (Intel Xeon).", "first guesses at the step's saddles with the learned potential PET-MAD and D3(BJ), 2 runs (190 to 196 atoms): 1,039 to 1,108 s each on 16 vCPUs (AMD EPYC).", "relaxations with a learned potential, and not DFT, 3 runs (180 to 190 atoms): 44 to 68 s each on one shared H100.", "checks of the proposed structures with the learned potential PET-MAD and D3(BJ), 3 runs (190 to 196 atoms): 108 to 599 s each on 8 vCPUs (AMD EPYC, Intel Xeon).", "r²SCAN+rVV10 relaxation in our DFT code, with the learned potential PET-MAD choosing the steps, 17 runs (159 to 190 atoms): 33 to 313 s each on 16 vCPUs (AMD EPYC, Intel Xeon, Intel Xeon Platinum 8375C).", "r²SCAN+rVV10 single point in our DFT code, with a search for lower electronic states, 24 runs (159 to 190 atoms): 46 to 218 s each on 16 vCPUs (AMD EPYC, AMD EPYC 9755, Intel Xeon Platinum 8375C).", "r²SCAN+rVV10 relaxation of a molecule in our DFT code, with the learned potential PET-MAD choosing the steps (37 atoms): 69 s on 16 vCPUs (AMD EPYC).", "r²SCAN+rVV10 single point of a molecule in our DFT code, with a search for lower electronic states (37 atoms): 40 s on 16 vCPUs (AMD EPYC).", "search for the step's paths with the learned potential PET-MAD and D3(BJ) (190 atoms): 10,809 s on 16 vCPUs (Intel Xeon).", "searches for saddles and their ends with a learned potential, and not DFT, 3 runs (190 atoms): 41 to 706 s each on one shared H100.", "turning groups about their bonds, with no energies: 6 s on 4 vCPUs (AMD EPYC).", "r²SCAN+rVV10 relaxation of a molecule in our DFT code, with the learned potential PET-MAD choosing the steps, 5 runs (4 to 10 atoms): 14 to 37 s each on 8 vCPUs (AMD EPYC, AMD EPYC 9755).", "r²SCAN+rVV10 single point of a molecule in our DFT code, with a search for lower electronic states, 5 runs (4 to 10 atoms): 14 to 48 s each on 8 vCPUs (AMD EPYC, AMD EPYC 9755).", "r²SCAN+rVV10 search for saddles and their ends in our DFT code, with the learned potential PET-MAD choosing the steps, 2 runs (190 atoms): 977 to 1,994 s each on 16 vCPUs (AMD EPYC, Intel Xeon Platinum 8375C).", "rev-vdW-DF2 single point in our DFT code, with a search for lower electronic states, 2 runs (180 to 186 atoms): 47 to 73 s each on 16 vCPUs (AMD EPYC).", "RPBE single point in our DFT code, with a search for lower electronic states, 2 runs (180 to 186 atoms): 40 to 47 s each on 16 vCPUs (AMD EPYC).", "HSE06-D3(BJ) single point in our DFT code, with a search for lower electronic states, 2 runs (180 to 186 atoms): 14 to 16 s each on one H200.", "ωB97M-V single point in our DFT code, with a search for lower electronic states, 2 runs (180 to 186 atoms): 26 s each on one H200.", "rev-vdW-DF2 single point of a molecule in our DFT code, with a search for lower electronic states, 3 runs (4 to 10 atoms): 11 to 23 s each on 8 vCPUs (AMD EPYC).", "RPBE single point of a molecule in our DFT code, with a search for lower electronic states, 3 runs (4 to 10 atoms): 7 to 14 s each on 8 vCPUs (AMD EPYC).", "HSE06-D3(BJ) single point of a molecule in our DFT code, with a search for lower electronic states, 3 runs (4 to 10 atoms): 15 to 26 s each on 8 vCPUs (AMD EPYC).", "ωB97M-V single point of a molecule in our DFT code, with a search for lower electronic states, 3 runs (4 to 10 atoms): 38 to 53 s each on 8 vCPUs (AMD EPYC).", "rev-vdW-DF2 single points on 4 structures in our DFT code, with a search for lower electronic states, 2 runs (190 atoms): 311 to 361 s each on 16 vCPUs (AMD EPYC, AMD EPYC 9755).", "RPBE single points on 4 structures in our DFT code, with a search for lower electronic states, 2 runs (190 atoms): 154 to 219 s each on 16 vCPUs (AMD EPYC, AMD EPYC 9755).", "HSE06-D3(BJ) single points on 4 structures in our DFT code, with a search for lower electronic states (190 atoms): 56 s on one H200.", "ωB97M-V single points on 4 structures in our DFT code, with a search for lower electronic states (190 atoms): 103 s on one H200.", "r²SCAN+rVV10 force constants by finite differences in our DFT code, 10 runs (180 to 190 atoms): 606 to 1,478 s each on 16 vCPUs (AMD EPYC, AMD EPYC 9755, Intel Xeon).", "r²SCAN+rVV10 force constants by finite differences in our DFT code, 3 runs (4 to 10 atoms): 47 to 93 s each on 8 vCPUs (AMD EPYC).", "search for paths from the adsorbed complex with the learned potential PET-MAD and D3(BJ) (190 atoms): 1,545 s on 8 vCPUs (AMD EPYC).", "r²SCAN+rVV10 search for a saddle in our DFT code, with the learned potential PET-MAD choosing the steps, 2 runs (190 atoms): 208 to 289 s each on 16 vCPUs (AMD EPYC 9755).", "HSE06-D3(BJ) single points on 4 structures in our DFT code, with a search for lower electronic states (190 atoms): 56 s on one H100.", "ωB97M-V single points on 4 structures in our DFT code, with a search for lower electronic states (190 atoms): 103 s on one H100.", "single points of a molecule or a capped cluster in HSE06-D3(BJ), ωB97M-V, r²SCAN+rVV10, in a triple-zeta basis, in our DFT code, 7 runs (4 to 33 atoms): 4 to 89 s each on 8 vCPUs (AMD EPYC, AMD EPYC 9755).", "CCSD(T) of a molecule or a capped cluster in a triple-zeta basis, with MP2 in a quadruple-zeta one, in our DFT code, 4 runs (29 to 33 atoms): 265 to 377 s each on 32 vCPUs (AMD EPYC 9755).", "CCSD(T) of a molecule or a capped cluster in a triple-zeta basis, with MP2 in a quadruple-zeta one, in our DFT code, 2 runs (4 to 10 atoms): 5 to 18 s each on 8 vCPUs (AMD EPYC, AMD EPYC 9755).", "CCSD(T) of a molecule or a capped cluster in a triple-zeta basis, with MP2 in a quadruple-zeta one, in our DFT code (23 atoms): 216 s on 16 vCPUs (AMD EPYC 9755)."]}